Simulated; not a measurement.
{"formula": "CuCm2O4", "space_group": "I4/mmm", "property": "band gap", "method": {"name": "HSE06, without phonons or spin–orbit coupling", "program": "dft", "known_error": "We have no test on such magnets, and in our tests on four magnetic dioxides of actinides HSE06 missed the measured gap by 0.3 eV on average."}, "notes": ["Whether the gap is direct is judged in the zone of the magnetic cell, which is twice as large as the crystal's primitive cell and folds its bands.", "HSE06 with spin–orbit coupling isn't set up here for magnets.", "The remaining notes are on the crystal's structure and ground state.", "Nearly all the compounds of Cm from which the hull is built are copies of like elements' compounds, so a missing competing phase is likelier than usual.", "Without a U, r²SCAN can turn an insulating oxide or halide with moments into a metal.", "r²SCAN can give a metal moments that are too large, or that the real one lacks, and can choose the wrong order."], "values": {"band_gap_eV": 1.49, "gap_type": "indirect", "least_direct_gap_eV": 2.16, "band_gap_with_spin_orbit_eV": null}, "structure": {"cell": {"a": 3.922, "c": 12.115}, "sites": [["Cu", "2a", 0, 0, 0], ["Cm", "4e", 0, 0, 0.3518], ["O", "4c", 0, 0.5, 0], ["O", "4d", 0, 0.5, 0.25]], "relaxed_in": "r²SCAN", "starting_structure": "a guess, made by putting other elements into another crystal's structure, with its cell estimated from like compounds, by learned potentials and a fit to DFT's volumes"}, "ground_state": {"method": "r²SCAN", "program": "dft", "energy_above_hull_meV_per_atom": 0, "band_gap_eV": 0.0, "band_gap_with_spin_orbit_eV": 0.0, "magnetic_order": "antiferromagnetic"}, "notes_on_the_results": {"notes": ["The structure was relaxed as a metal's, since r²SCAN leaves it no gap.", "The remaining notes are on the crystal's structure and ground state.", "Spin–orbit coupling takes the ground state's density of states at the Fermi level from 0.19 to 0.31 per eV per atom."]}, "run_times": {"this_property": ["HSE06 single point with band energies (14 atoms, 90 k-points, bands at 6 k-points, spin-polarised): 11 min on 16 vCPUs (Intel Xeon)."]}}